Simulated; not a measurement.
{"formula": "Cu2ZrS3", "space_group": "C2/m", "property": "band gap", "method": {"name": "HSE06, without phonons or spin–orbit coupling, but for the values that name the coupling", "program": "dft", "known_error": "In our tests on nine compounds of Cu with an early transition metal, HSE06 was usually too wide, by 0.3 eV on average, and in two such oxides of Ag it was within 0.25."}, "notes": ["HSE06's band edges were sought on its k-mesh, at points where the ground state's bands lie at or near their edges, and where its own levels pointed to a narrower gap. So a place that symmetry doesn't fix is usually taken from those bands, and is only rough.", "Coordinates of k are in the reciprocal axes of the conventional cell."], "structure": {"cell": {"a": 18.427, "b": 3.754, "c": 6.569, "beta": 95.94}, "sites": [["Cu", "4i", 0.043, 0, 0.1742], ["Cu", "4i", 0.2959, 0, 0.5403], ["Zr", "4i", 0.3507, 0, 0.9608], ["S", "4i", 0.0841, 0, 0.8429], ["S", "4i", 0.2429, 0, 0.2193], ["S", "4i", 0.4158, 0, 0.6529]], "relaxed_in": "r²SCAN", "starting_structure": "a calculated one from the Alexandria database"}, "values": {"band_gap_eV": 1.39, "gap_type": "indirect", "valence_top_at": "near k = (0, 0.11, 0)", "conduction_bottom_at": "zone-boundary point k = (0, 0, 0.5)", "least_direct_gap_eV": 1.47, "least_direct_gap_at": "zone-boundary point k = (0, 0, 0.5)", "band_gap_with_spin_orbit_eV": 1.39}, "ground_state": {"method": "r²SCAN", "program": "dft", "energy_above_hull_meV_per_atom": 0, "band_gap_eV": 0.7, "magnetic_order": "none"}, "notes_on_the_results": {"notes": ["Spin–orbit coupling doesn't change the gap in r²SCAN on this structure, and so is taken not to change HSE06's."]}, "run_times": {"this_property": ["HSE06 single point with band energies (12 atoms, 80 k-points, bands at 5 k-points): 33 s on 16 vCPUs (AMD EPYC).", "r²SCAN+SOC single point with band energies (12 atoms, 80 k-points, with a search for the band edges over many further k-points): 19 s on 16 vCPUs (AMD EPYC).", "Together these used 14 vCPU-minutes.", "Of these, the runs added for a study of the band edges with spin–orbit coupling (methods run: r²SCAN+SOC) used 5.1 vCPU-minutes.", "A calculation may also rest on runs that weren't added for it."]}}